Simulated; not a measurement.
{"formula": "SrTh(BO3)2", "space_group": "R-3", "property": "electric field gradients and quadrupole couplings", "method": {"name": "r²SCAN", "program": "dft", "known_error": "In our tests on 74 crystals, 83 quadrupole couplings of various elements lay typically 10% from the measured ones, and within 25% four times in five, though small ones can be far off."}, "notes": ["The gradients are for atoms at rest. Vzz is the tensor's principal value of largest size. A coupling is the size of eQVzz/h, for the isotope's tabulated quadrupole moment Q (Stone, IAEA, INDC(NDS)-0833, 2021).", "Spin–orbit coupling is left out, which can move the gradients at and beside Th. In our tests it moved some heavy elements' by next to nothing, and Bi's in Bi₂Se₃ by over half.", "We haven't compared a gradient at Th with measurement, so the known error doesn't cover it.", "The remaining notes are on the crystal's structure and ground state.", "The gap in r²SCAN is typically 20 to 30% too narrow, by our tests."], "caution": "Some of these results are doubtful; see the notes after them.", "values": {"sites": {"Sr": {"Vzz_1e21_V_per_m2": -3.98, "asymmetry": 0.0, "isotope": "87Sr", "quadrupole_coupling_size_MHz": 29.4, "highest_NQR_line_MHz": 4.9}, "Th": {"Vzz_1e21_V_per_m2": -28.0, "asymmetry": 0.0, "isotope": "229Th", "quadrupole_coupling_size_MHz": 2104, "highest_NQR_line_MHz": 631}, "B": {"Vzz_1e21_V_per_m2": 2.67, "asymmetry": 0.0, "Vzz_axis": "along c", "isotope": "11B", "quadrupole_coupling_size_MHz": 2.62, "highest_NQR_line_MHz": 1.31}, "O": {"Vzz_1e21_V_per_m2": -5.46, "asymmetry": 0.86, "isotope": "17O", "quadrupole_coupling_size_MHz": 3.38, "highest_NQR_line_MHz": 0.915}}}, "structure": {"cell": {"a": 5.177, "c": 17.907}, "sites": [["Sr", "3a", 0, 0, 0], ["Th", "3b", 0, 0, 0.5], ["B", "6c", 0, 0, 0.246], ["O", "18f", 0.0224, 0.2768, 0.2457]], "relaxed_in": "r²SCAN", "starting_structure": "a calculated one from the Alexandria database"}, "ground_state": {"method": "r²SCAN", "program": "dft", "energy_above_hull_meV_per_atom": 56, "magnetic_order": "none"}, "notes_on_the_results": {"notes": ["By Löwdin's projections, B's p orbital along the axis of Vzz holds 0.53 electrons, and the two across it 0.64 each on average. These counts move charge from anions to cations, so they compare only between sites with like neighbours, and to about 0.03 electron. In our tests an imbalance of under 0.2 electron followed the gradient poorly.", "Where the asymmetry is near 1, Vzz's sign and axis say little."]}, "run_times": {"this_property": ["r²SCAN single point with electric field gradients (10 atoms, 245 k-points): 14 s on 4 vCPUs (Intel Xeon).", "r²SCAN single point (10 atoms, 245 k-points): 14 s on 4 vCPUs (Intel Xeon).", "Together these used 1.9 vCPU-minutes."]}}